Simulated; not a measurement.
{"series": "Reduction of Mo(IV) with n × fluoride, at a net charge of 0, to Mo(III), with no proton", "what_changes": "the number of ligands, n", "about": "These values are gathered from the members' own records, and the series may have further members that aren't given here. A pair of members is compared in the methods that have both. The methods disagree on it if two put it in opposite orders, each by more than any stated margin, and it's otherwise too close to tell if one is within that margin. Signs are counted likewise. A percentage is null where the mean size is within the margin. Agreement between methods doesn't show that they're right.", "quantities": [{"quantity": "standard potential against the hydrogen electrode, in V, with 12 outer waters", "methods_and_checks": ["Single points in def2-TZVPD and SMD water, with any CCSD(T) in a local approximation (DLPNO) and near its basis limit, on B3LYP-D4's structures and vibrations of the lowest forms that a learned potential proposed, at 25 °C. Any CCSD(T) has ωB97M-V's outer waters. All methods share their arrangements, which scatter by about 6 kJ/mol a solute, so small differences between members may be chance. Against 76 potentials that were measured, or follow from measured constants, ωB97M-V's values with 12 outer waters were 0.20 V off on average (34% of their mean size), with a mean error of +0.12. The other methods' average misses were: PBE0-D3(BJ) 0.19, r²SCAN-D4 0.31, CCSD(T) 0.08 (on 12). Between like-charged cases that differ only in the ion or the ligand, the 104 changes were off by 35% of their measured mean size, and 96% of the 83 of 0.2 V or more had the right sign. Within one oxidation state, the 46 changes were off by 14% of their measured mean size, and 100% of the 35 of 0.2 V or more had the right sign. The check of ωB97M-V, whose marks were 0.3 V, 50% and 85%, was passed."], "members": [{"member": "n = 1", "note": "[MoF(OH)₃(H₂O)₂] + e⁻ ⇌ [MoF(OH)₃(H₂O)₂]⁻.", "ωB97M-V": -0.33, "PBE0-D3(BJ)": -0.36, "r²SCAN-D4": -0.56}, {"member": "n = 2", "note": "[MoF₂(OH)₂(H₂O)₂] + e⁻ ⇌ [MoF₂(OH)₂(H₂O)₂]⁻.", "ωB97M-V": -0.29, "PBE0-D3(BJ)": -0.28, "r²SCAN-D4": -0.5}, {"member": "n = 3", "note": "[MoF₃(OH)(H₂O)₂] + e⁻ ⇌ [MoF₃(OH)(H₂O)₂]⁻.", "ωB97M-V": 0.02, "PBE0-D3(BJ)": -0.05, "r²SCAN-D4": -0.26}, {"member": "n = 4", "note": "[MoF₄(H₂O)₂] + e⁻ ⇌ [MoF₄(H₂O)₂]⁻. Its record lists a doubt.", "ωB97M-V": -0.03, "PBE0-D3(BJ)": -0.07, "r²SCAN-D4": -0.3}], "agreement": {"margin": 0.05, "all methods": {"on_each_member's_sign": {"agree": 2, "disagree": 0, "too_close_to_tell": 2}, "on_each_pair's_order": {"agree": 4, "disagree": 0, "too_close_to_tell": 2}}, "PBE0-D3(BJ) against ωB97M-V": {"on_each_member's_sign": {"agree": 2, "disagree": 0, "too_close_to_tell": 2}, "on_each_pair's_order": {"agree": 4, "disagree": 0, "too_close_to_tell": 2}, "mean_difference": -0.0325, "mean_absolute_difference_as_percent_of_the_mean_size": 22.4, "mean_absolute_difference_in_changes_between_members_as_percent_of_their_mean_size": 19.1}, "r²SCAN-D4 against ωB97M-V": {"on_each_member's_sign": {"agree": 2, "disagree": 0, "too_close_to_tell": 2}, "on_each_pair's_order": {"agree": 4, "disagree": 0, "too_close_to_tell": 2}, "mean_difference": -0.248, "mean_absolute_difference_as_percent_of_the_mean_size": 147.8, "mean_absolute_difference_in_changes_between_members_as_percent_of_their_mean_size": 19.1}}}, {"quantity": "standard potential against the hydrogen electrode, in V, with no outer waters", "methods_and_checks": ["Single points in def2-TZVPD and SMD water, with any CCSD(T) in a local approximation (DLPNO) and near its basis limit, on B3LYP-D4's structures and vibrations of the lowest forms that a learned potential proposed, at 25 °C. Each species' form was chosen by ωB97M-V, allowing for outer waters, and so needn't be its lowest without them, or in another method. Against 76 potentials that were measured, or follow from measured constants, ωB97M-V's values with no outer waters were 0.47 V off on average (83% of their mean size), with a mean error of +0.43. The other methods' average misses were: PBE0-D3(BJ) 0.36, r²SCAN-D4 0.27, LC-ωPBE-D3(BJ) 0.44, CCSD(T) 0.29 (on 12). Between like-charged cases that differ only in the ion or the ligand, the 104 changes were off by 29% of their measured mean size, and 99% of the 83 of 0.2 V or more had the right sign. Within one oxidation state, the 46 changes were off by 18% of their measured mean size, and 100% of the 35 of 0.2 V or more had the right sign. The check of ωB97M-V, whose marks were 0.3 V, 50% and 85%, was missed."], "members": [{"member": "n = 1", "note": "[MoF(OH)₃(H₂O)₂] + e⁻ ⇌ [MoF(OH)₃(H₂O)₂]⁻.", "ωB97M-V": -0.84, "PBE0-D3(BJ)": -1.12, "r²SCAN-D4": -1.33, "LC-ωPBE-D3(BJ)": -0.96}, {"member": "n = 2", "note": "[MoF₂(OH)₂(H₂O)₂] + e⁻ ⇌ [MoF₂(OH)₂(H₂O)₂]⁻.", "ωB97M-V": -0.68, "PBE0-D3(BJ)": -0.94, "r²SCAN-D4": -1.16, "LC-ωPBE-D3(BJ)": -0.79}, {"member": "n = 3", "note": "[MoF₃(OH)(H₂O)₂] + e⁻ ⇌ [MoF₃(OH)(H₂O)₂]⁻.", "ωB97M-V": -0.48, "PBE0-D3(BJ)": -0.73, "r²SCAN-D4": -0.95, "LC-ωPBE-D3(BJ)": -0.59}, {"member": "n = 4", "note": "[MoF₄(H₂O)₂] + e⁻ ⇌ [MoF₄(H₂O)₂]⁻. Its record lists a doubt.", "ωB97M-V": -0.17, "PBE0-D3(BJ)": -0.41, "r²SCAN-D4": -0.64, "LC-ωPBE-D3(BJ)": -0.29}], "agreement": {"margin": 0.05, "all methods": {"on_each_member's_sign": {"agree": 4, "disagree": 0}, "on_each_pair's_order": {"agree": 6, "disagree": 0}}, "PBE0-D3(BJ) against ωB97M-V": {"on_each_member's_sign": {"agree": 4, "disagree": 0}, "on_each_pair's_order": {"agree": 6, "disagree": 0}, "mean_difference": -0.258, "mean_absolute_difference_as_percent_of_the_mean_size": 47.5, "mean_absolute_difference_in_changes_between_members_as_percent_of_their_mean_size": 5.9}, "r²SCAN-D4 against ωB97M-V": {"on_each_member's_sign": {"agree": 4, "disagree": 0}, "on_each_pair's_order": {"agree": 6, "disagree": 0}, "mean_difference": -0.477, "mean_absolute_difference_as_percent_of_the_mean_size": 88.0, "mean_absolute_difference_in_changes_between_members_as_percent_of_their_mean_size": 3.2}, "LC-ωPBE-D3(BJ) against ωB97M-V": {"on_each_member's_sign": {"agree": 4, "disagree": 0}, "on_each_pair's_order": {"agree": 6, "disagree": 0}, "mean_difference": -0.115, "mean_absolute_difference_as_percent_of_the_mean_size": 21.2, "mean_absolute_difference_in_changes_between_members_as_percent_of_their_mean_size": 1.8}}}]}